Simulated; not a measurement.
{"formula": "C4H9CuNO3", "space_group": "P2_1/c", "property": "Bader charges", "method": {"name": "r²SCAN+rVV10, with Bader's analysis of the density", "program": "our DFT code", "known_error": "In our tests on over 100 crystals, our DFT code's and VASP's mean charges of an element differed by 0.01 e in the median, and by about 0.3 e at most, in perchlorates, where our DFT code's match a calculation with all the electrons."}, "notes": ["Sites are numbered by element in the order of the structure's list, and are given only where an element's atoms differ by 0.05 e or more.", "A Bader charge is not an oxidation state: in a salt it's usually smaller, and in an alloy it also counts how the atoms share the space.", "Our own script averages the atoms' charges, and gives any maximum of the density on a bond between two like atoms of a non-metal or metalloid to those atoms.", "The remaining notes are on the crystal's structure and ground state.", "r²SCAN binds monovalent Cu in oxides too weakly against divalent Cu and the metal, by about 0.1 eV for each Cu atom in our test against measurement. So it makes Cu₂O unstable against CuO and Cu, though the real one is stable.", "Without a U, the gap in r²SCAN+rVV10 of a compound with moments on an open d shell can be several times too narrow.", "r²SCAN+rVV10 can choose the wrong magnetic order, or give one to a crystal that really has none."], "structure": {"cell": {"a": 8.288, "b": 8.62, "c": 8.318, "beta": 99.54}, "sites": [["N", "4e", 0.1843, 0.1136, 0.3506], ["H", "4e", 0.1589, 0.2288, 0.3616], ["H", "4e", 0.1648, 0.0644, 0.4581], ["H", "4e", 0.26, 0.6954, 0.0579], ["H", "4e", 0.3411, 0.2291, 0.6495], ["H", "4e", 0.3445, 0.5696, 0.5468], ["H", "4e", 0.3507, 0.0872, 0.9114], ["H", "4e", 0.3812, 0.5333, 0.8386], ["H", "4e", 0.438, 0.149, 0.4283], ["H", "4e", 0.4818, 0.6543, 0.3339], ["Cu", "4e", 0.0151, 0.027, 0.1787], ["C", "4e", 0.1877, 0.6714, 0.1558], ["C", "4e", 0.3061, 0.0518, 0.0233], ["C", "4e", 0.3557, 0.0911, 0.3297], ["C", "4e", 0.3861, 0.1513, 0.1659], ["O", "4e", 0.1348, 0.0651, -0.001], ["O", "4e", 0.1427, 0.5302, 0.1651], ["O", "4e", 0.1551, 0.722, 0.745]], "relaxed_in": "r²SCAN+rVV10", "starting_structure": "a measured one from the Crystallography Open Database"}, "values": {"mean_charges_e": {"N": -1.13, "H": 0.11, "Cu": 1.18, "C": 0.65, "O": -1.22}, "charges_of_unlike_sites_e": {"H1": 0.43, "H2": 0.46, "H3": 0.05, "H4": 0.01, "H5": -0.01, "H6": 0.0, "H7": 0.04, "H8": 0.0, "H9": 0.01, "C1": 1.7, "C2": 0.56, "C3": 0.34, "C4": 0.01, "O1": -1.15, "O2": -1.23, "O3": -1.27}, "mean_basin_volumes_Å3": {"N": 11.8, "H": 5.6, "Cu": 10.8, "C": 7.2, "O": 14.9}}, "ground_state": {"method": "r²SCAN+rVV10", "program": "our DFT code", "energy_above_hull_meV_per_atom": 170, "magnetic_order": "antiferromagnetic"}, "run_times": {"this_property": ["Our DFT code, r²SCAN+rVV10 single point with Bader charges (72 atoms, 72 k-points, spin-polarised): 3.0 min on 16 vCPUs (AMD EPYC)."]}}